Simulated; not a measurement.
{"film": "RuSi", "face": "CsCl-type RuSi(110)", "precursor": "Ru(Me-amd)2(CO)2", "co_reactants": ["SiH2Cl2"], "abbreviations": {"HMe-amd": "N,N'-dimethylacetamidine, C4H10N2", "Me-amd": "N,N'-dimethylacetamidinate, C4H9N2"}, "about": "A calculated cycle of thermal atomic layer deposition (ALD), in growth on one face of the film itself, so it says nothing of nucleation on another material. Its values are calculated, and use a measurement only where they say so. The precursor and the process may never have been tried, and volatility wasn't calculated. * marks an adsorbed species, (g) a gas and (s) a solid. Formulas show which atoms are joined, and no multiple bonds.", "caveat": "In rev-vdW-DF2's tests of this slab with Cl, CO and an adatom, a finer k-mesh than the energies' moved an energy of adsorption by up to 0.03 eV (1.5%), a wider cell (where the site was the same) by 0.02 eV (1.1%), and more held layers by 0.04 eV (2.2%), where the percentages are of those energies' mean size. The film is taken to be this form of the crystal, though it may grow in another, or be amorphous.", "series": ["Thermal ALD on CsCl-type RuSi(110) with SiH2Cl2, in which the metal's precursor changes", "Thermal ALD on CsCl-type RuSi(110) from Ru(Me-amd)2(CO)2, in which the co-reactant changes", "Thermal ALD from Ru(Me-amd)2(CO)2 and SiH2Cl2, in which the film or its face changes"], "conditions": "Ru(Me-amd)2(CO)2 at 10 Pa for 2 s, then SiH2Cl2 at 100 Pa for 10 s, each followed by 5 s in vacuum.", "method": {"slab": "The slab was cut from the crystal at rev-vdW-DF2's lattice (a = 2.931 Å), and is 6.3 Å thick, with its lowest 50% of atoms held and Ru and Si outermost. In rev-vdW-DF2 it had the lowest surface energy of 8 endings of 5 low-index faces that aren't polar, each in its smallest cell, at chemical potentials midway between those of the film's equilibria with its two neighbouring solids.", "dft": "Plane-wave PAW DFT in our DFT code. Each adsorbed fragment and each step was calculated alone on a slab about 11 to 14 Å wide. Learned potentials proposed poses and paths, and rev-vdW-DF2 gave the structures and the adsorbates' harmonic vibrations. r²SCAN+rVV10, optB88-vdW and RPBE are single points on those. optB88-vdW is close kin to rev-vdW-DF2, so their agreement shows little. RPBE has no dispersion, and can leave a molecule unbound on those structures, which acts as a false barrier to its landing, so its kinetics means little for bulky precursors.", "network": "The steps were listed by rule: the loss of each ligand, the scissions of small fragments, chosen transfers of H and of ligands, and the ways to volatile products. A step outside that list may be faster. A metal complex or silane that any of our cycles doses is taken only in the pose in which it lands, even where a step makes it on the face. Some have a form that is lower by 0.2 to about 2 eV, so such a step can be far too slow. A larger ligand breaks down only by the one or two routes that a rough search with the learned potential PET-MAD found easiest, and takes H in one order. That choice matters: for one Ru precursor, adding other cycles' carbon fragments cut the growth 7 to 600 times, and the precursor's own deposition thousands of times.", "rates": "Harmonic transition-state theory, on the adsorbates' own modes less a saddle's lowest, with those under 50 cm⁻¹ raised to that, and ideal gases with their full entropy. There's no tunnelling, and equivalent paths count once. Diffusion and a molecule's landing in its adsorbed state are assumed to have no barrier. An atom joins or leaves a solid, with no barrier, as a bare adatom. On a flat face a lone one usually lies well above the solid, so the last ligand may leave more easily at a real step or island. A metal atom can also do so with one of the face's O, as at a kink, and in a further run with one halogen. Either can give etching, which may or may not be real. Where DFT's layers of a compound film's own elements, or of Al or Zn, gather into islands, atoms also pass straight between those and the solids, which can speed etching as well as growth, though a step's values are a lone adatom's. Other atoms first have to leave theirs.", "simulation": "Our own mean-field rate equations, with 15 sites a nm² and nothing fitted to measurements, ran from the clean face for up to 100 cycles. Residues can go on building up for thousands, so even a growth that isn't marked as still changing may later fall, or stop. By-products never return, one with a metal, Si or B but no C or H leaves no faster than its vapour pressure in that functional allows (where it isn't also a reactant, and the calculated solids and 100 Pa of O2 can make it up; RPBE's is often many powers of ten above the others', and can give false etching), and the face keeps its structure. In a cycle, residues stay on top and block the face, and a solid that their chemical potentials favour is only noted. The precursor was also run by itself, on the steps that all its cycles on this face share, and once more with its metal's carbides, nitrides, oxides and phosphides free to grow and one atomic layer of the film within reach. Any carbon of its own can also become graphite, with no barrier, in a third such run, and in no other. In those three its own O, and its N except on a nitride, are crowded as its other fragments are. No other solid has a surface of its own, so the model can miss the growth of an oxide that ends a real window. The cycles ended sooner only where they repeated exactly, or were very slow to integrate. Any others are marked as still changing if their deposit varied by over 5% plus 0.005 atoms a nm² in the last 30, unless they swing. A swing's mean can depend on the time steps. The metal and each calculated compound of the film's two elements can grow, with no barrier to nucleation or to mixing, though a bare metal atom reaches a compound only through its pure solid, and one atomic layer of the earlier film can react in each cycle, or in the whole of a reactant's run by itself. Many windows rest on that depth. Si or B that nothing takes up stays adsorbed, so its dose limits itself by assumption. Bare foreign adatoms that are under 1e-20 a site name no solid, unless the face also holds islands of them, or bare carbon chains. A gas whose solids weren't calculated is assumed to have another halide's vapour pressure: RuCl3 takes RuI3's. In rev-vdW-DF2 at 300 °C, 37 pairs of one metal's like chlorides, bromides and iodides, of which at least one was under 100 Pa, differed by a mean 0.8 powers of ten (6% of the free energy of vaporisation), and Mo's and Rh's fluorides by up to 4.", "crowding": "A fragment's binding weakens as in DFT's layers of it, or of one with the same two or more atoms other than H, and steeply beyond the densest, which a small cell can make too sharp for a large ligand. Any other, and NH3, is raised by the layer's spreading pressure times its van der Waals footprint, and if it's volatile by at most its binding. Any attraction in DFT's layers is left out, unless single atoms gather into islands. A gas with a calculated vapour pressure counts as volatile above 1e-4 Pa, a sharp switch that can itself start or stop the growth. Only this cycle's own layers lend their curves, so another cycle on this face may crowd the same fragment differently. A molecule that may lie on top of the layer takes almost no room, so one that evaporates slowly can pile up past a layer. A metal complex's saddle is raised as its reactants are, and any other by the mean of its two sides. There are no hydrogen bonds between unlike species, so NH3 and H2O are hindered too much. In 5678 of our rev-vdW-DF2 calculations of a fragment or a saddle in a layer of another, made after this rule was chosen, the mean rise was 0.52 eV, and 0.80 eV by this rule, whose mean error was 0.50 eV (77% of the rises' mean size). 40% of those layers were of O, CO, Cl or F, and 75% on pure metals. A full layer can jam, since a step's products need their whole size in it, which can give a false lack of growth. Growth can be very sensitive to those sizes: making one residue 7% smaller cut one cycle's a hundredfold, and giving fragments that differ only in H their own sizes, in place of one, moved some onsets by over 200 K, in several functionals alike. The model also assumes that H crowds only H, that bare metal atoms crowd only each other, that a co-reactant's own O, N, halogen, Si, B, Al or Zn species crowd only each other (but for O beside a halide or oxide precursor), and that all the rest crowd each other. In DFT's layers those groups do crowd each other. The assumption stands in for a real layer's defects and for reactions on top of it, so the groups' amounts can add up to more than a real face holds. One further run has a single group. Where a layer was calculated in two cells, and its lone fragment binds more strongly in the wider one than in the narrower, that gain is left out, as is any smaller repulsion."}, "checks_against_measurements": ["This model missed our pass mark against published processes (70% of each outcome right, and temperatures within 50 K, better than guessing their median and 75% in order). So did an earlier version, whose cases guided its changes. It ran at its own doses, on flat faces, and is fitted to no case, but wasn't built blind to any. Growth counted, self-limited or not, at any temperature that the paper tried, unless one foreign solid stayed favoured. The figures are rev-vdW-DF2's. Its new cases are too few for a pass. Of 6 processes that grew the metal, it grew it in 3, but all of those are just old cases with one more dose. In 6 that grew an oxide or a nitride, it grew no metal, but nothing else either. For 7 precursors, its temperatures of decomposition were a mean 219 K from the published ones (42% of the absolute temperature; +162 K with its sign), or 120 K (23%; +40 K) if their carbon can become graphite, against 85 K for guessing their median. Many of the published ones are only upper bounds, and one is disputed. On the old cases, which are no test of the changes, it grew the metal in 19 of the 24 that did (RPBE in 4, and rev-vdW-DF2 in 2 if every adsorbate crowds every other), and wrongly in 3 of the 11 that didn't. It was off by 78 K (16%; +58 K) in 18 lowest reported temperatures of growth, against 47 K for guessing, and by 267 K (50%; +255 K) in 8 of decomposition, or 126 K (24%; +37 K) with graphite, against 86 K. Temperatures outside 50 to 650 °C count as those ends, and without graphite 9 of the 15 precursors didn't decompose below 650 °C. Most of the processes that grew the metal burn the ligands of Ru, Rh or Ir, and none confirms the model's growth from a chloride, or of a silicide or an aluminide.", "Against the tabulated enthalpies of 26 whole reactions of 12 precursors (halides, carbonyls and RuO₄), for each molecule of precursor, the mean absolute error was 1.57 eV (47% of the mean size) in rev-vdW-DF2, 1.59 (47%) in r²SCAN+rVV10, 1.94 (57%) in optB88-vdW and 1.76 (52%) in RPBE. Every one was too far uphill in every method, so the methods' spread doesn't show this error. VASP repeated three of them in all but RPBE, and was a further 0.05 to 0.36 eV uphill (2% to 13% of the error). In rev-vdW-DF2, 93 differences between them of over 0.3 eV (5.1 on average) were 15% off, and 95% had the right sign. So rev-vdW-DF2 missed our pass mark (0.5 eV and 15%). For 3 that burn two precursors' ligands, the mean absolute error was 5.53 eV (8.9% of the mean size) in rev-vdW-DF2, 4.46 (7.1%) in r²SCAN+rVV10, 5.67 (9.1%) in optB88-vdW and 4.88 (7.8%) in RPBE. So rev-vdW-DF2 missed our pass mark (the same).", "Against 15 barriers of small molecules on Ru, Rh, Ir and NiAl, derived from measurements (three are those of functionals that match molecular beams, one of them RPBE), the mean absolute error was 0.41 eV (46% of the mean size) in rev-vdW-DF2, 0.50 (55%) in r²SCAN+rVV10, 0.35 (39%) in optB88-vdW and 0.16 (18%) in RPBE. On average rev-vdW-DF2 put the 7 from the gas 0.56 eV (77%) too low, the 5 splittings on the surface 0.29 eV (31%) too low and the 3 recombinations 0.28 eV (22%) too high. In rev-vdW-DF2, 29 differences between them of over 0.2 eV (0.87 on average) were 58% off, and 86% had the right sign. So rev-vdW-DF2 missed our pass mark (0.2 eV and 25%, with differences under 50% off and 85% right in sign). RPBE met it. Trends between faces are barely tested. No measured case had a halogen, a precursor or a large ligand, or was on Mo or a silicide.", "Against 9 binding energies of H, O and small molecules on Ru, Rh and Ir, derived from measurements, the mean absolute error was 0.33 eV (29% of the mean size) in rev-vdW-DF2, 0.49 (43%) in r²SCAN+rVV10, 0.33 (29%) in optB88-vdW and 0.29 (25%) in RPBE. In rev-vdW-DF2, all of them were too strong. RPBE's error is mostly that of NH₃ and two alkanes, which it binds too weakly or not at all. In rev-vdW-DF2, 7 differences between them of over 0.2 eV (0.61 on average) were 25% off, and 100% had the right sign. So rev-vdW-DF2 missed our pass mark (0.2 eV and 25%, with differences under 50% off and 85% right in sign). Trends between faces are barely tested. No measured case had a halogen, a precursor or a large ligand, or was on Mo or a compound."], "this_network": {"fragments": 98, "steps": {"with a saddle": 154, "with no saddle on their lowest proposed path": 3, "with an estimated top": 4, "dropped, since a fragment of theirs falls apart by itself": 1}, "layers": 23}, "how_steps_are_given": "Each functional's list is the reaction energy and the barrier (electronic, in eV), and log10 of the rate constant per second at 200, 300 and 400 °C. All are for the bare face, and count from reactants that lie apart, so crowding changes them. A rate is the constant times each reactant's coverage, and a landing's is for one site at its dose's pressure. The bonds and the prefactor are rev-vdW-DF2's, and the prefactor goes with the electronic barrier at 300 °C. The lists of fastest steps rank only scissions, chosen transfers and desorption, and not additions or most other reverse steps, which may be faster.", "cycle": {"simulation": "rev-vdW-DF2's at 400 °C", "outcome": "unlimited growth, off the film's composition, with solid Si3N4 favoured", "its last cycle's balance for each Ru atom, to two figures, without traces but with side reactions, which an endless supply of gas can make huge": "Ru(Me-amd)2(CO)2(g) + 740000 SiH2Cl2(g) → 0.5 Ru2Si3(s) + 1.9 SiHCl3(g) + 1.8 CH3NCCH2(g) + 740000 SiCl2(g) + 0.084 C2H4(g) + 0.11 SiH3Cl(g) + 0.69 C2H2(g) + 1.1 HCN(g) + 2 CO(g) + 740000 H2(g) + 0.54 N2(g) + 1.2 HCl(g) + 0.067 NH3(g)", "route": "One closed route along that cycle's net flows, for one unit of Ru2Si3. Others run beside it, so its net reaction needn't be the balance.", "net": {"reaction": "2 Ru(Me-amd)2(CO)2(g) + 9 SiH2Cl2(g) → Ru2Si3(s) + 6 SiHCl3(g) + 4 CH3NCCH2(g) + 4 HCN(g) + 4 CO(g) + 12 H2(g)", "electronic energy, and free energy at 200, 300 and 400 °C with each gas at 1 bar, in eV": {"rev-vdW-DF2": [14.18, -0.37, -2.9, -5.45], "r²SCAN+rVV10": [15.63, 1.07, -1.45, -4.0], "optB88-vdW": [14.38, -0.18, -2.7, -5.25], "RPBE": [11.66, -2.89, -5.41, -7.96]}, "agreement": "The functionals agree on the sign at 300 °C, where they differ by up to 3.96 eV, or 127% of its mean size.", "by_other_methods": {"about": "Enthalpy at 298 K, partly from measurement. The gases and the solid's free atoms are in each method, in Gaussians, with rev-vdW-DF2's vibrations. The atoms condense by their elements' measured enthalpies of sublimation (CRC Handbook, 2000), and a compound forms from its elements in rev-vdW-DF2. It has no spin–orbit coupling, whose lowering of a heavy atom would put deposition further downhill. No rate or simulation uses it. Against the tabulated enthalpies of 12 reductions of gaseous halides and oxides by H₂, the mean absolute error was 0.46 eV (20% of the mean size) in ωB97M-V, 0.55 (23%) in ωB97M(2) and 0.35 (15%) in CCSD(T). So ωB97M-V missed our pass mark (0.5 eV and 15%). On the 26 reactions by which the slabs' methods were checked, the mean absolute error was 0.72 eV (21% of the mean size) in ωB97M-V, 0.85 (25%) in ωB97M(2) and 0.32 (9.4%) in CCSD(T). On the 3 that burn ligands, the mean absolute error was 1.68 eV (2.7% of the mean size) in ωB97M-V, 1.68 (2.7%) in ωB97M(2) and 0.32 (2.1%) in CCSD(T) (on the 1 that gave a value). No scored case had Rh or Ir.", "enthalpy_at_25_°C_eV": {"CCSD(T)": 10.07, "ωB97M-V": 9.92, "ωB97M(2)": 11.26}}}, "doses": [{"dose": "Ru(Me-amd)2(CO)2", "sum": "2 Ru(Me-amd)2(CO)2(g) + 3 Si* → Ru2Si3(s) + 4 CH3NCCH2(g) + 4 HCN(g) + 4 CO(g) + 6 H2(g)", "steps": [{"step": "Ru(Me-amd)2(CO)2(g) → Ru(Me-amd)2(CO)2*", "times": "2", "rev-vdW-DF2": [-1.29, 0.0, 3.6, 3.6, 3.6], "r²SCAN+rVV10": [-1.52, 0.0, 3.6, 3.6, 3.6], "optB88-vdW": [-1.38, 0.0, 3.6, 3.6, 3.6], "RPBE": [1.22, 1.22, -19.2, -16.7, -15.0]}, {"step": "Ru(Me-amd)2(CO)2* → Ru(Me-amd)2(CO)* + CO*", "times": "2", "rev-vdW-DF2": [-2.53, 0.02, 12.3, 12.3, 12.4], "r²SCAN+rVV10": [-2.69, 0.01, 12.5, 12.5, 12.5], "optB88-vdW": [-2.39, 0.02, 12.3, 12.3, 12.4], "RPBE": [-1.85, 0.07, 11.8, 12.0, 12.0], "bonds_at_the_saddle": "Ru–C 2.35 Å", "log10_prefactor": 12.5}, {"step": "Ru(Me-amd)2(CO)* → Ru(Me-amd)(CO)* + Me-amd*", "times": "2", "rev-vdW-DF2": [-0.18, 0.62, 6.6, 7.8, 8.6], "r²SCAN+rVV10": [-0.27, 0.65, 6.2, 7.4, 8.3], "optB88-vdW": [-0.16, 0.55, 7.3, 8.3, 9.0], "RPBE": [-0.59, 0.52, 7.6, 8.6, 9.3], "bonds_at_the_saddle": "Ru–N 2.94 Å", "log10_prefactor": 13.2}, {"step": "Ru(Me-amd)(CO)* → Ru(CO)* + Me-amd*", "times": "2", "rev-vdW-DF2": [0.68, 0.83, 3.8, 5.3, 6.4], "r²SCAN+rVV10": [0.72, 0.93, 2.8, 4.5, 5.7], "optB88-vdW": [0.67, 0.79, 4.3, 5.7, 6.8], "RPBE": [0.41, 0.76, 4.6, 6.0, 7.0], "bonds_at_the_saddle": "Ru–N 3.05 Å", "log10_prefactor": 12.6}, {"step": "Me-amd* → CH3NC(CH3)NCH2* + H*", "times": "4", "rev-vdW-DF2": [0.39, 1.06, 3.1, 4.9, 6.1], "r²SCAN+rVV10": [0.54, 1.07, 3.0, 4.8, 6.1], "optB88-vdW": [0.35, 1.13, 2.4, 4.3, 5.6], "RPBE": [0.47, 1.17, 1.9, 3.9, 5.3], "bonds_at_the_saddle": "C–H 1.58 Å", "log10_prefactor": 14.2}, {"step": "CH3NC(CH3)NCH2* → CH3NC(CH3)NCH* + H*", "times": "4", "rev-vdW-DF2": [0.46, 0.76, 6.3, 7.5, 8.3], "r²SCAN+rVV10": [0.39, 0.68, 7.1, 8.2, 8.9], "optB88-vdW": [0.63, 0.94, 4.3, 5.9, 7.0], "RPBE": [0.71, 1.01, 3.6, 5.3, 6.5], "bonds_at_the_saddle": "C–H 1.61 Å", "log10_prefactor": 14.2}, {"step": "CH3NC(CH3)NCH* → CH3NC(CH3)N* + CH*", "times": "4", "rev-vdW-DF2": [0.14, 0.95, 3.2, 4.9, 6.1], "r²SCAN+rVV10": [0.04, 0.93, 3.5, 5.1, 6.3], "optB88-vdW": [0.11, 0.92, 3.5, 5.2, 6.4], "RPBE": [0.3, 1.06, 2.1, 4.0, 5.4], "bonds_at_the_saddle": "C–N 1.92 Å", "log10_prefactor": 13.3}, {"step": "CH3NC(CH3)N* → CH3CNCH3* + N*", "times": "4", "rev-vdW-DF2": [0.21, 0.54, 6.7, 7.6, 8.3], "r²SCAN+rVV10": [0.32, 0.67, 5.3, 6.5, 7.3], "optB88-vdW": [0.2, 0.45, 7.7, 8.5, 9.0], "RPBE": [0.23, 0.55, 6.6, 7.5, 8.2], "bonds_at_the_saddle": "C–N 1.94 Å", "log10_prefactor": 12.4}, {"step": "CH3CNCH3* → CH3NCCH2* + H*", "times": "4", "rev-vdW-DF2": [0.5, 0.92, 2.6, 4.0, 5.1], "r²SCAN+rVV10": [0.36, 0.85, 3.3, 4.6, 5.6], "optB88-vdW": [0.55, 1.0, 1.7, 3.3, 4.5], "RPBE": [0.92, 1.35, -2.0, 0.3, 1.9], "bonds_at_the_saddle": "C–H 1.65 Å", "log10_prefactor": 12.1}, {"step": "CH3NCCH2* → CH3NCCH2(g)", "times": "4", "rev-vdW-DF2": [1.86, 1.86, 0.3, 3.6, 5.9], "r²SCAN+rVV10": [2.09, 2.09, -2.1, 1.6, 4.2], "optB88-vdW": [1.8, 1.8, 0.9, 4.1, 6.3], "RPBE": [0.51, 0.51, 13.0, 13.1, 13.1], "log10_prefactor": 20.0}, {"step": "Ru(CO)* → Ru* + CO*", "times": "2", "rev-vdW-DF2": [0.25, 0.47, 7.4, 8.2, 8.8], "r²SCAN+rVV10": [0.13, 0.52, 6.9, 7.8, 8.5], "optB88-vdW": [0.26, 0.52, 6.9, 7.8, 8.5], "RPBE": [0.28, 0.7, 5.0, 6.3, 7.1], "bonds_at_the_saddle": "Ru–C 2.37 Å", "log10_prefactor": 12.4}, {"step": "CO* → CO(g)", "times": "4", "rev-vdW-DF2": [1.77, 1.77, -2.3, 0.8, 3.0], "r²SCAN+rVV10": [1.87, 1.87, -3.4, -0.1, 2.2], "optB88-vdW": [1.72, 1.72, -1.7, 1.3, 3.4], "RPBE": [1.4, 1.4, 1.7, 4.1, 5.7], "log10_prefactor": 16.4}, {"step": "CH* + N* → HCN*", "times": "4", "rev-vdW-DF2": [0.09, 1.3, -0.7, 1.7, 3.5], "r²SCAN+rVV10": [0.17, 1.36, -1.2, 1.3, 3.1], "optB88-vdW": [0.05, 1.31, -0.7, 1.7, 3.4], "RPBE": [-0.42, 1.2, 0.4, 2.6, 4.2], "bonds_at_the_saddle": "C–N 1.95 Å", "log10_prefactor": 13.2}, {"step": "HCN* → HCN(g)", "times": "4", "rev-vdW-DF2": [0.84, 0.84, 7.1, 8.5, 9.5], "r²SCAN+rVV10": [0.9, 0.9, 6.5, 8.0, 9.0], "optB88-vdW": [0.82, 0.82, 7.4, 8.7, 9.7], "RPBE": [0.35, 0.35, 12.4, 12.8, 13.1], "log10_prefactor": 15.9}, {"step": "2 H* → H2*", "times": "6", "rev-vdW-DF2": [0.1, 0.2, 10.9, 11.2, 11.5], "r²SCAN+rVV10": [0.07, 0.17, 11.2, 11.5, 11.7], "optB88-vdW": [0.12, 0.24, 10.4, 10.8, 11.2], "RPBE": [0.05, 0.16, 11.3, 11.6, 11.8], "bonds_at_the_saddle": "H–H 1.32 Å", "log10_prefactor": 12.9}, {"step": "H2* → H2(g)", "times": "6", "rev-vdW-DF2": [0.35, 0.35, 11.5, 12.1, 12.4], "r²SCAN+rVV10": [0.48, 0.48, 10.1, 10.9, 11.4], "optB88-vdW": [0.26, 0.26, 12.5, 12.8, 13.1], "RPBE": [0.13, 0.13, 13.0, 13.1, 13.1], "log10_prefactor": 15.1}, {"step": "Ru* → Ru(s)", "times": "2", "reaction_energy_eV": {"rev-vdW-DF2": -1.86, "r²SCAN+rVV10": -1.65, "optB88-vdW": -1.77, "RPBE": -1.63}}, {"step": "2/3 Ru(s) + Si* → 1/3 Ru2Si3(s)", "times": "3", "reaction_energy_eV": {"rev-vdW-DF2": -1.12, "r²SCAN+rVV10": -1.31, "optB88-vdW": -1.09, "RPBE": -1.26}}]}, {"dose": "SiH2Cl2", "sum": "9 SiH2Cl2(g) → 6 SiHCl3(g) + 6 H2(g) + 3 Si*", "steps": [{"step": "SiH2Cl2(g) → SiH2Cl2*", "times": "9", "rev-vdW-DF2": [-1.69, 0.0, 4.9, 4.9, 4.8], "r²SCAN+rVV10": [-1.89, 0.0, 4.9, 4.9, 4.8], "optB88-vdW": [-1.51, 0.0, 4.9, 4.9, 4.8], "RPBE": [-0.79, 0.0, 4.9, 4.9, 4.8]}, {"step": "SiH2Cl2* → SiHCl2* + H*, with no saddle by assumption", "times": "9", "note": "Many starts of SiH2Cl2* fell apart as they relaxed on the learned potential PET-MAD, so the simulation lets it split and rejoin with no saddle, beside any path that has one. DFT didn't test that.", "reaction_energy_eV": {"rev-vdW-DF2": -0.05, "r²SCAN+rVV10": 0.0, "optB88-vdW": -0.08, "RPBE": -0.04}}, {"step": "SiHCl2* → SiHCl* + Cl*", "times": "3", "rev-vdW-DF2": [0.56, 0.73, 5.2, 6.5, 7.5], "r²SCAN+rVV10": [0.67, 0.78, 4.6, 6.1, 7.1], "optB88-vdW": [0.54, 0.79, 4.6, 6.1, 7.1], "RPBE": [0.67, 0.86, 3.9, 5.4, 6.5], "bonds_at_the_saddle": "Si–Cl 2.83 Å", "log10_prefactor": 13.0}, {"step": "SiHCl2* → SiCl2* + H*", "times": "6", "rev-vdW-DF2": [0.14, 0.44, 9.5, 10.2, 10.8], "r²SCAN+rVV10": [0.21, 0.55, 8.3, 9.2, 9.9], "optB88-vdW": [0.14, 0.46, 9.2, 10.0, 10.6], "RPBE": [0.17, 0.5, 8.9, 9.8, 10.4], "bonds_at_the_saddle": "Si–H 3.47 Å", "log10_prefactor": 14.1}, {"step": "SiHCl* → SiCl* + H*", "times": "3", "rev-vdW-DF2": [0.0, 10.5, 11.0, 11.3], "r²SCAN+rVV10": [-0.04, 10.4, 10.9, 11.3], "optB88-vdW": [0.09, 0.44, 9.3, 10.0, 10.5], "RPBE": [0.02, 0.37, 10.0, 10.6, 11.0], "bonds_at_the_saddle": "Si–H 3.38 Å", "log10_prefactor": 13.9}, {"step": "SiCl* → Cl* + Si*", "times": "3", "rev-vdW-DF2": [0.71, 0.82, 3.9, 5.4, 6.5], "r²SCAN+rVV10": [0.86, 0.99, 2.1, 4.0, 5.2], "optB88-vdW": [0.72, 0.79, 4.2, 5.7, 6.7], "RPBE": [1.0, 1.05, 1.4, 3.4, 4.7], "bonds_at_the_saddle": "Si–Cl 2.49 Å", "log10_prefactor": 12.6}, {"step": "SiCl2* + Cl* → SiCl3*", "times": "6", "rev-vdW-DF2": [-0.38, 0.42, 7.9, 8.7, 9.3], "r²SCAN+rVV10": [-0.47, 0.43, 7.9, 8.7, 9.2], "optB88-vdW": [-0.44, 0.36, 8.6, 9.3, 9.7], "RPBE": [-0.43, 0.38, 8.4, 9.1, 9.6], "bonds_at_the_saddle": "Si–Cl 4.38 Å", "log10_prefactor": 12.4}, {"step": "SiCl3* + H* → SiHCl3*, with no saddle by assumption", "times": "6", "note": "Many starts of SiHCl3* fell apart as they relaxed on the learned potential PET-MAD, so the simulation lets it split and rejoin with no saddle, beside any path that has one. DFT didn't test that.", "reaction_energy_eV": {"rev-vdW-DF2": 1.3, "r²SCAN+rVV10": 1.28, "optB88-vdW": 1.22, "RPBE": 1.13}}, {"step": "SiHCl3* → SiHCl3(g)", "times": "6", "rev-vdW-DF2": [0.39, 0.39, 12.4, 13.0, 13.1], "r²SCAN+rVV10": [0.52, 0.52, 11.0, 11.8, 12.3], "optB88-vdW": [0.43, 0.43, 12.1, 12.7, 13.0], "RPBE": [-0.53, 0.0, 13.0, 13.1, 13.1], "log10_prefactor": 16.4}, {"step": "2 H* → H2*", "times": "6", "values": "as above"}, {"step": "H2* → H2(g)", "times": "6", "values": "as above"}]}]}, "competing_reactions": {"fastest_steps_of_each_reactant_and_ligand": {"Ru(Me-amd)2(CO)2*": [{"step": "Ru(Me-amd)2(CO)2* → Ru(Me-amd)2(CO)* + CO*", "values": "as above"}, {"step": "Ru(Me-amd)2(CO)2* → Ru(Me-amd)2(CO)2(g)", "rev-vdW-DF2": [1.29, 1.29, 9.1, 11.3, 12.9], "r²SCAN+rVV10": [1.52, 1.52, 6.7, 9.4, 11.2], "optB88-vdW": [1.38, 1.38, 8.1, 10.6, 12.2], "RPBE": [-1.22, 0.0, 13.0, 13.1, 13.1], "log10_prefactor": 22.7}, {"step": "Ru(Me-amd)2(CO)2* → Ru(Me-amd)(CO)2* + Me-amd*", "note": "Its top isn't a converged saddle, but is held where a learned potential's was.", "rev-vdW-DF2": [-2.64, 0.37, 8.1, 8.8, 9.3], "r²SCAN+rVV10": [-2.81, 0.31, 8.8, 9.3, 9.7], "optB88-vdW": [-2.46, 0.44, 7.4, 8.2, 8.8], "RPBE": [-2.26, 0.69, 4.7, 6.0, 6.9], "log10_prefactor": 12.0}], "SiH2Cl2*": [{"step": "SiH2Cl2* → SiHCl2* + H*, with no saddle by assumption", "values": "as above"}, {"step": "SiH2Cl2* → SiHCl2* + H*", "rev-vdW-DF2": [-0.05, 0.29, 10.8, 11.3, 11.6], "r²SCAN+rVV10": [0.0, 0.39, 9.8, 10.4, 10.9], "optB88-vdW": [-0.08, 0.28, 10.8, 11.3, 11.7], "RPBE": [-0.04, 10.4, 10.9, 11.3], "bonds_at_the_saddle": "Si–H 3.25 Å", "log10_prefactor": 13.8}, {"step": "SiH2Cl2* → SiH2Cl* + Cl*", "rev-vdW-DF2": [0.29, 0.94, 2.9, 4.7, 5.9], "r²SCAN+rVV10": [0.38, 1.03, 1.9, 3.8, 5.2], "optB88-vdW": [0.24, 0.88, 3.5, 5.2, 6.3], "RPBE": [0.38, 1.0, 2.2, 4.1, 5.4], "bonds_at_the_saddle": "Si–Cl 2.88 Å", "log10_prefactor": 12.9}, {"step": "SiH2Cl2* → SiH2Cl2(g)", "rev-vdW-DF2": [1.69, 1.69, -1.0, 2.0, 4.2], "r²SCAN+rVV10": [1.89, 1.89, -3.2, 0.2, 2.6], "optB88-vdW": [1.51, 1.51, 0.8, 3.6, 5.5], "RPBE": [0.79, 0.79, 8.6, 10.0, 10.9], "log10_prefactor": 16.9}], "Me-amd*": [{"step": "Me-amd* → CH3NC(CH3)NCH2* + H*", "values": "as above"}, {"step": "Me-amd* → CH3CNCH3* + CH3N*", "rev-vdW-DF2": [-0.03, 1.31, -0.7, 1.6, 3.2], "r²SCAN+rVV10": [0.03, 1.29, -0.5, 1.8, 3.4], "optB88-vdW": [-0.03, 1.33, -0.9, 1.4, 3.1], "RPBE": [0.13, 1.72, -5.1, -2.0, 0.1], "bonds_at_the_saddle": "C–N 2.16 Å", "log10_prefactor": 13.1}], "CO*": [{"step": "CO* → CO(g)", "values": "as above"}, {"step": "CO* → C* + O*", "rev-vdW-DF2": [0.97, 2.82, -17.4, -12.3, -8.6], "r²SCAN+rVV10": [0.8, 2.87, -17.9, -12.6, -9.0], "optB88-vdW": [0.95, 2.78, -16.9, -11.9, -8.3], "RPBE": [1.68, 3.33, -22.9, -16.8, -12.5], "bonds_at_the_saddle": "C–O 1.84 Å", "log10_prefactor": 12.5}]}, "the_precursor_alone": {"about": "One dose and purge of the precursor on the clean face at 400 °C, in rev-vdW-DF2's simulation.", "gases_given_off_less_taken_up_per_nm2": {"H2(g)": 8.6, "CO(g)": 3.0, "HCN(g)": 1.9, "Ru(Me-amd)2(CO)2(g)": -1.5, "CH3NCCH2(g)": 1.4, "C2H2(g)": 0.39, "CH3CHNCH3(g)": 0.032}, "left_on_each_nm2": {"N*": 2.6, "C2*": 2.5}, "one_of_its_routes": "3 RuSi(s) + Ru(Me-amd)2(CO)2(g) → Ru4Si3(s) + 2 CH3NCCH2(g) + 2 CO(g) + 4 H2(g) + C2* + 2 N*", "steps": [{"step": "Ru(Me-amd)2(CO)2(g) → Ru(Me-amd)2(CO)2*", "values": "as above"}, {"step": "Ru(Me-amd)2(CO)2* → Ru(Me-amd)2(CO)* + CO*", "values": "as above"}, {"step": "Ru(Me-amd)2(CO)* → Ru(Me-amd)(CO)* + Me-amd*", "values": "as above"}, {"step": "Ru(Me-amd)(CO)* → Ru(CO)* + Me-amd*", "values": "as above"}, {"step": "Me-amd* → CH3NC(CH3)NCH2* + H*", "times": "2", "values": "as above"}, {"step": "CH3NC(CH3)NCH2* → CH3NC(CH3)NCH* + H*", "times": "2", "values": "as above"}, {"step": "CH3NC(CH3)NCH* → CH3NC(CH3)N* + CH*", "times": "2", "values": "as above"}, {"step": "CH3NC(CH3)N* → CH3CNCH3* + N*", "times": "2", "values": "as above"}, {"step": "CH3CNCH3* → CH3NCCH2* + H*", "times": "2", "values": "as above"}, {"step": "CH3NCCH2* → CH3NCCH2(g)", "times": "2", "values": "as above"}, {"step": "Ru(CO)* → Ru* + CO*", "values": "as above"}, {"step": "CO* → CO(g)", "times": "2", "values": "as above"}, {"step": "CH* → C* + H*", "times": "2", "rev-vdW-DF2": [0.42, 1.08, 3.0, 4.8, 6.1], "r²SCAN+rVV10": [0.34, 1.17, 2.0, 4.0, 5.4], "optB88-vdW": [0.44, 1.0, 3.9, 5.5, 6.7], "RPBE": [0.61, 1.19, 1.8, 3.8, 5.2], "bonds_at_the_saddle": "C–H 1.75 Å", "log10_prefactor": 14.3}, {"step": "2 C* → C2*", "note": "Its top isn't a converged saddle, but is held where a learned potential's was.", "rev-vdW-DF2": [-0.04, 0.5, 2.7, 4.3], "r²SCAN+rVV10": [0.17, 1.46, -2.1, 0.6, 2.5], "optB88-vdW": [-0.14, 1.2, 0.7, 2.9, 4.4], "RPBE": [-0.55, 1.02, 2.6, 4.4, 5.7], "log10_prefactor": 13.4}, {"step": "2 H* → H2*", "times": "4", "values": "as above"}, {"step": "H2* → H2(g)", "times": "4", "values": "as above"}, {"step": "Ru* → Ru(s)", "values": "as above"}, {"step": "4 RuSi(s) → Ru4Si3(s) + Si*", "times": "3/4", "reaction_energy_eV": {"rev-vdW-DF2": 1.35, "r²SCAN+rVV10": 1.62, "optB88-vdW": 1.16, "RPBE": 1.5}}, {"step": "4/3 Ru(s) + Si* → 1/3 Ru4Si3(s)", "times": "3/4", "reaction_energy_eV": {"rev-vdW-DF2": -1.29, "r²SCAN+rVV10": -1.57, "RPBE": -1.47}}]}, "by_thermodynamics": {"about": "Each reactant's most favourable overall reaction by itself or with the film, whatever its rate, among the calculated solids and this network's gases, by rev-vdW-DF2's free energy at 300 °C.", "Ru(Me-amd)2(CO)2": {"reaction": "4 RuSi(s) + Ru(Me-amd)2(CO)2(g) → Si3N4(s) + SiO2(s) + 5 Ru(s) + 11/2 C(s) + 9/2 CH4(g)", "electronic energy, and free energy at 200, 300 and 400 °C with each gas at 1 bar, in eV": {"rev-vdW-DF2": [-11.86, -13.18, -13.38, -13.58], "r²SCAN+rVV10": [-12.8, -14.13, -14.33, -14.52], "optB88-vdW": [-13.08, -14.4, -14.61, -14.8], "RPBE": [-9.38, -10.7, -10.91, -11.1]}, "agreement": "The functionals agree on the sign at 300 °C, where they differ by up to 3.70 eV, or 28% of its mean size."}, "SiH2Cl2": {"reaction": "RuSi(s) + SiH2Cl2(g) → 1/2 Ru2Si3(s) + 1/2 SiCl4(g) + H2(g)", "electronic energy, and free energy at 200, 300 and 400 °C with each gas at 1 bar, in eV": {"rev-vdW-DF2": [-0.4, -0.57, -0.59, -0.62], "r²SCAN+rVV10": [-0.5, -0.53, -0.56], "optB88-vdW": [-0.39, -0.56, -0.59, -0.62], "RPBE": [-0.23, -0.4, -0.43, -0.46]}}}, "decomposition_in_the_gas": {"method": "Single points in Gaussian bases in our DFT code, on PBE0-D3(BJ) structures, for the single steps that a search with the learned potential OrbMol-v2 found likeliest. Saddles have transition-state theory's rates, and bonds that break without one a ceiling, from rejoining at every collision. The rates are for 10 Pa of the vapour in 100 Pa of N2, and are forward ones alone, so less is lost where the products rejoin. Surfaces, chains and routes of several steps aren't counted, and can be far faster. Against 5 measured rates of silanes' and aluminium alkyls' eliminations at high pressure, the rates were off by a mean factor of 18.1 in ωB97M-V, 19.8 in PBE0-D3(BJ) and 86.0 in r²SCAN-D4. As free-energy barriers, in ωB97M-V, 8 differences between them of over 0.2 eV (0.68 on average) were 29% off, and 100% had the right sign. So ωB97M-V missed our pass mark (tenfold, with differences under 50% off and 85% right in sign). No transition metal's rate was checked, nor the slowing at low pressure. These rates aren't in the simulation.", "Ru(Me-amd)2(CO)2": {"fastest_at_400_°C": "Ru(Me-amd)2(CO)2 → Ru(Me-amd)2(CO) + CO", "log10 of a ceiling on the calculated channels' forward rate per second at 200, 300 and 400 °C": {"ωB97M-V": [0.5, 3.6, 5.7], "PBE0-D3(BJ)": [-1.7, 1.6, 4.0], "r²SCAN-D4": [-1.7, 2.1, 3.8], "ωB97M(2)": [-1.5, 2.0, 4.4], "CCSD(T)": [-0.5, 2.7, 5.0]}}, "SiH2Cl2": {"fastest_at_400_°C": "SiH2Cl2 → SiHCl + HCl", "log10 of the calculated channels' forward rate per second at 200, 300 and 400 °C": {"ωB97M-V": [-18.9, -13.3, -9.4], "PBE0-D3(BJ)": [-17.4, -12.1, -8.4], "r²SCAN-D4": [-18.2, -12.7, -8.9], "ωB97M(2)": [-19.7, -14.0, -10.0], "CCSD(T)": [-19.3, -13.6, -9.7]}}}}, "simulated_growth": {"about": "Simulated every 25 °C. Growth is the metal's atoms a nm² in the last cycle, and counts from 0.15. It's unlimited, as in chemical vapour deposition, if it's over 30 or if a dose of the precursor by itself still deposits over a quarter as much after 200 to 1,900 s of it, on the shared steps, which lack any traps or routes that this cycle's add. That deposit may then still be changing, by tenfold or more. What one reactant deposits otherwise is named at about that share, and etching is a net loss of the metal. Such rates assume an endless supply of gas. Self-limited growth needn't be saturated, since the cycle may clear the residues that stop a reactant by itself. A window is where growth is self-limited, the metal's share of the deposit is within 9 at.% of the film's, the precursor doesn't go on depositing with its residues, and no foreign solid is named. One is named only if it's favoured at the end of every dose (in unlimited growth, of the precursor's), among the elements and the incomplete set of compounds, nearly all binary, that were calculated. The face also has to hold over one atom a nm² of each of its foreign elements, even if only in whole ligands, so a solid may be favoured within a window too. Of several, the one that gains most for each of its atoms is named, though another may be more stable. All four functionals put every checked deposition from a halide, a carbonyl or RuO4 too far uphill, by about half of its enthalpy's mean size, so a lack of growth, or etching, may be false even where they agree.", "doubt": "Any metal from the precursor by itself grows at this compound face's rates, though it would soon cover the face, so such growth may be false. The precursor's carbon has no sink in the model's main runs, so any that stays shuts the face, and limits the growth by assumption. A lack of deposition by the precursor alone, or a window's upper end, is therefore no sign that it's stable. In the other limit, if its carbon can also become graphite with no barrier, which may be too easy, the precursor alone first goes on depositing at 425 °C in rev-vdW-DF2. Only bare C atoms and chains become graphite, so any other fragments can jam the face, and delay that by over 100 K. Near or below the simulated amounts of NH* and N*, DFT's layers rebuild the face or react, so their saturation is unsure, and a real face may go on reacting.", "rev-vdW-DF2": {"outcomes": {"50 °C": "no growth of RuSi, with solid C favoured", "75 to 375 °C": "no growth of RuSi, with solid Si3N4 favoured", "400 °C": "unlimited growth, off the film's composition, with solid Si3N4 favoured", "425 °C": "unlimited growth, off the film's composition, with solid C favoured", "450 to 575 °C": "unlimited growth, off the film's composition, with solid C favoured; the precursor by itself deposits more if its residues can form RuC (which is unstable to its elements at 300 °C, and so stands for an impure film)", "600 to 650 °C": "unlimited growth, off the film's composition, with solid C favoured"}, "°C": [100, 150, 200, 250, 300, 350, 400], "Ru in a cycle": [0.0075, 0, 0, 0, 0.0057, 0.04, 0.34], "Si in a cycle": [0.011, 0, 0, 0, 0.0085, 0.061, 0.51], "Ru from the precursor alone, with no sink for its carbon": [0.02, 0.0058, 0, 0.0084, 0.015, 0.029, 0.21], "Ru from the precursor alone, if its residues can form solids, and its carbon graphite, with no barrier": [0.02, 0.0059, 0.008, 0, 0, 0.012, 0.11], "still_changing_in_the_last_cycle": "100 to 150 °C", "earlier_cycles_that_did_grow_where_the_last_doesn't,_if_ten_or_more": {"375 °C": 10}, "C left in broken ligands by its first dose": [4.6, 7.1, 4.8, 5.2, 5.4, 5.3, 5.1], "at_375_°C_where_the_cycles_give_no_growth": {"left_on_each_nm2": {"Si*": 13, "N*": 7.5}, "most_limiting_step": "CH* + N* → HCN*, in the dose and purge of Ru(Me-amd)2(CO)2. Its barrier on the bare face is 1.30 eV. Made ten times faster both ways, it raises the growth a few cycles later from 0.12 to 0.49, the most of 52 tried that pile up no residue. Over the last 20 of 200 more cycles the mean growth is 1.9 with that haste, and 0.12 without."}}, "r²SCAN+rVV10": {"outcomes": {"50 to 100 °C": "no growth of RuSi, with solid C favoured", "125 to 425 °C": "no growth of RuSi, with solid Si3N4 favoured", "450 to 500 °C": "unlimited growth, off the film's composition, with solid Si3N4 favoured", "525 °C": "unlimited growth, off the film's composition, with solid C favoured", "550 to 650 °C": "unlimited growth, off the film's composition, with solid C favoured; the precursor by itself deposits more if its residues can form RuC (which is unstable to its elements at 300 °C, and so stands for an impure film)"}, "°C": [100, 150, 200, 250, 300, 350, 400], "Ru in a cycle": [0.0061, 0, 0.01, 0, 0, 0, 0.043], "Si in a cycle": [0.0053, 0.0052, 0.015, 0, 0, 0.0074, 0.064], "Ru from the precursor alone, with no sink for its carbon": [0, 0, 0, 0.0079, 0.018, 0.013, 0.022], "Ru from the precursor alone, if its residues can form solids, and its carbon graphite, with no barrier": [0, 0, 0, 0.017, 0, 0, 0.011], "still_changing_in_the_last_cycle": "200 to 225 °C", "C left in broken ligands by its first dose": [4.5, 6.8, 6.5, 4.8, 5.1, 5.0, 4.5], "at_400_°C_where_the_cycles_give_no_growth": {"left_on_each_nm2": {"Si*": 14, "N*": 7.9}, "most_limiting_step": "2 N* → N2*, in the dose and purge of Ru(Me-amd)2(CO)2. Its barrier on the bare face is 2.42 eV. Made ten times faster both ways, it raises the growth a few cycles later from 0.043 to 0.19, the most of 50 tried that pile up no residue. Over the last 20 of 200 more cycles the mean growth is 0.2 with that haste, and 0.043 without."}}, "optB88-vdW": {"outcomes": {"50 to 375 °C": "no growth of RuSi, with solid Si3N4 favoured", "400 to 500 °C": "unlimited growth, off the film's composition, with solid Si3N4 favoured", "525 to 575 °C": "unlimited growth, off the film's composition, with solid C favoured", "600 to 650 °C": "unlimited growth, off the film's composition, with solid C favoured; a dose converts or removes nearly all of the main solid within reach, so the amounts may depend on that assumed depth"}, "°C": [100, 150, 200, 250, 300, 350, 400], "Ru in a cycle": [0, 0.011, 0, 0.013, 0.0081, 0.019, 0.2], "Si in a cycle": [0, 0.017, 0, 0.02, 0.012, 0.028, 0.3], "Ru from the precursor alone, with no sink for its carbon": [0.027, 0.012, 0.013, 0.0098, 0.0059, 0.016, 0.097], "Ru from the precursor alone, if its residues can form solids, and its carbon graphite, with no barrier": [0.028, 0.018, 0.012, 0.011, 0.0064, 0, 0.076], "still_changing_in_the_last_cycle": "200 to 250 °C", "C left in broken ligands by its first dose": [4.6, 8.1, 5.0, 4.3, 4.3, 4.7, 4.8], "at_375_°C_where_the_cycles_give_no_growth": {"left_on_each_nm2": {"Si*": 12, "N*": 8.1}, "most_limiting_step": "2 N* → N2*, in the dose and purge of Ru(Me-amd)2(CO)2. Its barrier on the bare face is 2.24 eV. Made ten times faster both ways, it raises the growth a few cycles later from 0.062 to 0.34, the most of 40 tried that pile up no residue. Over the last 20 of 200 more cycles the mean growth is 0.34 with that haste, and 0.062 without."}}, "RPBE": {"outcomes": {"50 to 650 °C": "no growth of RuSi"}, "°C": [100, 150, 200, 250, 300, 350, 400], "Ru in a cycle": [0, 0, 0, 0, 0, 0, 0], "Si in a cycle": [0, 0, 0, 0, 0, 0, 0], "Ru from the precursor alone, with no sink for its carbon": [0, 0, 0, 0, 0, 0, 0], "Ru from the precursor alone, if its residues can form solids, and its carbon graphite, with no barrier": [0, 0, 0, 0, 0, 0, 0], "C left in broken ligands by its first dose": [0, 0, 0, 0, 0, 0, 0], "at_400_°C_where_the_cycles_give_no_growth": {"left_on_each_nm2": {"Si*": 6.1}}}, "rev-vdW-DF2, if every adsorbate crowds every other": {"50 to 75 °C": "no growth of RuSi", "100 to 300 °C": "no growth of RuSi, with solid Si3N4 favoured", "325 to 450 °C": "no growth of RuSi", "475 to 550 °C": "no growth of RuSi; the precursor by itself deposits more if its residues can form RuC (which is unstable to its elements at 300 °C, and so stands for an impure film)", "575 to 650 °C": "no growth of RuSi"}, "rev-vdW-DF2, if a metal atom can join or leave the film with one halogen, as at a kink": {"50 °C": "no growth of RuSi, with solid C favoured", "75 to 375 °C": "no growth of RuSi, with solid Si3N4 favoured", "400 °C": "unlimited growth, off the film's composition, with solid Si3N4 favoured", "425 °C": "unlimited growth, off the film's composition, with solid C favoured", "450 to 575 °C": "unlimited growth, off the film's composition, with solid C favoured; the precursor by itself deposits more if its residues can form RuC (which is unstable to its elements at 300 °C, and so stands for an impure film)", "600 to 650 °C": "unlimited growth, off the film's composition, with solid C favoured"}}, "one_simulated_cycle": {"about": "Cycle 27 of rev-vdW-DF2's simulation at 400 °C, on each nm². Only the largest amounts are given.", "doses": [{"dose": "Ru(Me-amd)2(CO)2", "gases_given_off_less_taken_up": {"H2(g)": 1.4, "CO(g)": 0.69, "CH3NCCH2(g)": 0.62, "Ru(Me-amd)2(CO)2(g)": -0.34, "HCN(g)": 0.26, "N2(g)": 0.081, "C2H2(g)": 0.023}, "left_after_its_purge": {"Si*": 12, "N*": 6.8, "C2*": 0.27}, "change_in_solids": {"Ru2Si3(s)": 0.17}}, {"dose": "SiH2Cl2", "gases_given_off_less_taken_up": {"SiH2Cl2(g)": -250000, "H2(g)": 250000, "SiCl2(g)": 250000, "SiHCl3(g)": 0.64, "HCl(g)": 0.43, "C2H2(g)": 0.21, "N2(g)": 0.1}, "left_after_its_purge": {"Si*": 12, "N*": 6.5}, "change_in_solids": {}}]}, "simulated_window_up_to_400_°C": {"rev-vdW-DF2": "none", "r²SCAN+rVV10": "none", "optB88-vdW": "none", "RPBE": "none", "agreement": "No functional has one.", "rev-vdW-DF2, if every adsorbate crowds every other": "none", "rev-vdW-DF2, if a metal atom can join or leave the film with one halogen, as at a kink": "none"}}